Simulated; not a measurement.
{"formula": "HfV2", "space_group": "I4_122", "property": "relaxed structure and ground state", "method": {"name": "r²SCAN", "program": "dft", "spin_orbit_shift_from": {"band gap": "r²SCAN+SOC", "formation energy": "r²SCAN+SOC"}, "in_general": "The crystal is relaxed with density functional theory in a plane-wave PAW code, using r²SCAN, a meta-GGA functional, with spin. DFT starts from a learned potential's guess (PET-MAD or PET-OMat) where that lies near the starting structure, and from the starting structure too where the guess goes far. A few collinear magnetic orders are tried wherever a moment survives, and the relaxation keeps the starting symmetry unless such an order lowers it. All this is at 0 K, for perfectly ordered crystals, without zero-point energy, spin–orbit coupling, a Hubbard U or long-range dispersion forces.", "caveats": ["In our tests r²SCAN made most magnetic metals' net moments too large, a few by over half. A weak moment can be several times too large, and even a large one may not be real.", "In tests, the formation energies of hafnium's oxides and nitrides differed by up to 0.07 eV per atom between programs that used the same functional."]}, "notes": ["In our tests r²SCAN made most magnetic metals' net moments too large, a few by over half. A weak moment can be several times too large, and even a large one may not be real."], "structure": {"cell": {"a": 5.403, "c": 6.892}, "sites": [["Hf", "4a", 0, 0, 0], ["V", "8f", 0.5083, 0.25, 0.125]], "relaxed_in": "r²SCAN", "starting_structure": "a measured one from the Crystallography Open Database", "before_relaxation": {"space_group": "Fd-3m", "origin_choice": 2, "cell": {"a": 7.387}, "sites": [["Hf", "8a", 0.125, 0.125, 0.125], ["V", "16d", 0.5, 0.5, 0.5]]}}, "values": {"volume_Å3_per_atom": 16.77, "density_g_per_cm3": 9.26, "formation_energy_eV_per_atom": 0.029, "cohesive_energy_eV_per_atom": 5.21, "band_gap_eV": 0.0, "formation_energy_with_spin_orbit_eV_per_atom": 0.024, "band_gap_with_spin_orbit_eV": 0.0, "magnetic_order": "antiferromagnetic", "net_spin_moment_μB_per_formula_unit": 0.0, "largest_atomic_spin_moment_μB": 1.07}, "measured": ["Measured at an unlisted temperature, in space group Fd-3m: a = 7.387 Å (Rapp and Benediktsson, Physics Letters A 74, 449, 1979; COD 1538991). The relaxed volume is 0.2% smaller. The relaxed crystal is less symmetric than the measured one: its cell's shape differs by strains of up to 6.9%, and its atoms are displaced by up to 0.04 Å."], "notes_on_the_results": {"notes": ["Relaxed HfV₂: space group I4_122, which is within 0.1 Å of space group I4_1/amd, 6 atoms in the primitive cell, 16.77 Å³ per atom, 9.26 g/cm³", "The crystal began in space group Fd-3m with 6 atoms in the primitive cell, and lost some of that symmetry.", "Neighbours: Hf has 12 V (4 at 2.92, 4 at 3.10 and 4 at 3.18 Å) and 4 Hf at 3.20 Å. V has 6 V (2 at 2.53, 2 at 2.62 and 2 at 2.70 Å) and 6 Hf (2 at 2.92, 2 at 3.10 and 2 at 3.18 Å) [icosahedron].", "Formation energy: 0.029 eV per atom, from hcp Hf (space group P6_3/mmc) and bcc V (space group Im-3m).", "Cohesive energy: 5.21 eV per atom, from free atoms. The elements' own are Hf 6.36, V 4.67. The calculated values leave out spin–orbit coupling, which lowers the cohesive energy of this crystal by 0.14 eV per atom, to 5.07. That estimate combines the change in its formation energy with those in the elements' own cohesive energies.", "Magnetism: antiferromagnetic, with no net moment. Spins are parallel out to 2.53 Å, and opposed in all of the V–V pairs at 2.62 Å and in all at 2.70 Å. The moments within atomic spheres, whose radii are about 0.4 of each atom's shortest bond and so grow with it, are V ±1.07 μB.", "This is the lowest state found from eight collinear starts. On the structure relaxed from parallel spins, rougher runs with fewer k-points give the states these energies in meV per V, by the share of V–V pairs that are opposed: half at 2.61 Å and half at 4.52 Å, −4.9; 2/3 at 2.61 Å and 2/3 at 4.52 Å, −3.1; parallel (0.8 μB on V), 0; 1/4 at 2.61 Å and half at 4.52 Å, +1.3; this order (2/3 at 2.61 Å and 1/3 at 4.52 Å), +21. With each relaxed and with the full k-points, this state lies 21 meV per V below parallel spins. The order that is lowest in the list ends 13.0 meV per V above this one. The list leaves out further states, from +11.0 up.", "This order ends lower than in the list, after a relaxation that strains the crystal by up to 6.9% and shifts atoms by up to 0.04 Å.", "Band gap (r²SCAN): none, so it is a metal. The density of states at the Fermi level, averaged over about 0.1 eV, is 1.24 per eV per atom.", "In r²SCAN it is a metal with spin–orbit coupling and without it. The coupling hardly changes the density of states at the Fermi level, though the value then rounds to 1.23.", "Spin moments in μB with the coupling (and without it, on the same k-mesh), given without their signs, and started from the ground state's own along c: V 1.06 (1.07). Orbital moments aren't counted.", "In r²SCAN the coupling lowers the formation energy by 0.005 eV per atom, to 0.024."]}, "run_times": {"this_calculation": ["r²SCAN single point, 15 runs: from 3 s (6 atoms, 7×7×7 k-mesh, light settings) to 2.8 min (12 atoms, 216 k-points, spin-polarised, light settings) on 4 vCPUs, summing to 17 min.", "r²SCAN single point, 4 runs (12 atoms, spin-polarised): from 32 s (567 k-points) to 87 s (216 k-points, light settings) on 16 vCPUs (Intel Xeon), summing to 4.1 min.", "r²SCAN relaxation, 2 runs (6 atoms, 7×7×7 k-mesh, spin-polarised): 54 s (5 steps) and 2.3 min (8 steps) on 4 vCPUs (Intel Xeon).", "r²SCAN relaxation (6 atoms, 7×7×7 k-mesh, spin-polarised, 8 steps): 15 s on one H100 GPU.", "r²SCAN relaxation, 3 runs (12 atoms, spin-polarised): from 37 s (192 k-points, 3 steps) to 4.8 min (245 k-points, 9 steps) on 16 vCPUs (Intel Xeon), summing to 6.7 min.", "r²SCAN single point with band energies (12 atoms, 567 k-points, bands at 121 k-points, spin-polarised): 54 s on 16 vCPUs (AMD EPYC).", "r²SCAN single point with density of states (12 atoms, 108 k-points, 864-point k-mesh for the density of states, spin-polarised): 50 s on 16 vCPUs (Intel Xeon).", "r²SCAN+SOC single point with density of states (12 atoms, 108 k-points, 864-point k-mesh for the density of states): 3.6 min on 16 vCPUs (Intel Xeon).", "Together these used 5.7 vCPU-hours and 15 s of an H100."]}}